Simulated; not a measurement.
{"material": "amorphous Si₆₉P₂₁Al₁₀ oxide", "nominal_atomic_percent": {"Al": 3.27, "O": 67.27, "P": 6.87, "Si": 22.59}, "how_its_cells_were_made": "The learned potential PET-MAD-S 1.6 cooled 6 melts of about 99 atoms (starting temperature 4100 to 4500 K) at 89 to 99 K/ps, with its pressure corrected to DFT's, to 45% of their starting temperature, and then to 300 K in a few ps. VASP, in r²SCAN+rVV10 without spin, then relaxed each glass's atoms and volume at 0 K. Springs kept the hot anions from pairing. So fast a quench leaves more disorder than a real glass has, and the composition may really crystallise or unmix.", "cell": "Number 4 of 6. One cell's values scatter about the glass's.", "atoms_in_the_cell": {"Al": 4, "O": 65, "P": 6, "Si": 22}, "structure": {"method": "A learned potential's quench, last relaxed in r²SCAN+rVV10 by our DFT code.", "cubic_cell_side_angstrom": 11.221, "positions_angstrom": {"Al": [[10.04, 3.69, 9.76], [3.29, 0.71, 3.72], [9.65, 6.82, 10.61], [7.73, 9.35, 6.47]], "O": [[0.62, 9.95, 8.65], [8.21, 1.09, 1.18], [7.86, 6.84, 10.44], [11.15, 7.91, 7.1], [7.63, 9.33, 10.59], [6.92, 0.72, 10.23], [6.0, 5.02, 5.98], [1.42, 8.16, 0.67], [4.81, 8.66, 8.19], [2.73, 3.22, 9.52], [9.41, 11.02, 3.05], [4.7, 1.92, 10.4], [10.33, 3.74, 3.45], [4.87, 6.56, 1.4], [2.76, 6.18, 10.91], [10.73, 1.77, 5.1], [6.85, 1.44, 5.65], [2.14, 6.81, 3.71], [5.2, 0.04, 1.0], [6.82, 0.21, 3.36], [0.18, 2.65, 10.01], [1.96, 1.49, 0.24], [0.47, 0.29, 6.75], [2.03, 1.18, 4.95], [0.16, 5.83, 2.39], [4.77, 10.59, 9.69], [4.07, 5.22, 4.43], [0.11, 8.37, 2.94], [5.62, 7.93, 10.39], [0.94, 3.4, 1.5], [6.91, 7.89, 7.05], [3.1, 10.64, 2.57], [9.08, 8.58, 5.66], [8.77, 2.64, 10.34], [10.13, 5.23, 10.51], [0.64, 7.33, 9.58], [0.02, 10.23, 1.36], [2.82, 2.03, 2.53], [8.18, 10.14, 7.97], [4.73, 7.28, 6.05], [1.61, 4.27, 3.9], [1.79, 0.85, 8.85], [5.1, 3.74, 8.41], [10.11, 3.93, 8.03], [0.46, 1.22, 2.34], [6.06, 6.8, 3.75], [0.35, 10.75, 4.28], [10.0, 7.91, 0.68], [2.89, 8.41, 9.55], [9.74, 8.56, 9.33], [3.87, 9.19, 0.34], [4.62, 4.45, 10.98], [10.9, 6.7, 4.86], [7.58, 4.47, 7.9], [6.55, 10.16, 5.46], [9.23, 6.12, 6.74], [3.11, 4.91, 1.97], [8.48, 2.14, 3.61], [5.08, 8.99, 2.62], [5.48, 6.23, 8.19], [2.7, 10.36, 7.17], [9.33, 11.19, 10.18], [8.96, 3.72, 5.69], [7.01, 7.88, 1.32], [4.74, 0.51, 4.6]], "P": [[6.25, 0.34, 4.88], [0.63, 0.72, 5.26], [1.61, 2.01, 1.64], [7.02, 7.96, 10.98], [1.55, 10.92, 7.85], [5.48, 7.58, 7.4]], "Si": [[0.42, 4.3, 2.8], [3.86, 5.53, 0.68], [8.18, 0.82, 2.75], [9.56, 2.84, 4.53], [8.36, 1.19, 10.78], [1.62, 2.11, 9.9], [0.03, 8.6, 1.33], [0.53, 6.95, 3.54], [9.01, 4.55, 7.1], [8.7, 9.9, 9.44], [6.05, 4.78, 7.61], [2.79, 5.32, 3.5], [5.72, 7.55, 2.33], [10.01, 7.35, 6.05], [4.33, 3.35, 9.8], [5.28, 6.1, 5.01], [11.21, 8.43, 8.59], [1.98, 7.52, 10.53], [5.4, 0.5, 10.66], [4.36, 9.03, 9.92], [10.97, 11.0, 2.73], [4.27, 10.04, 1.64]]}}, "density": {"method": "The volume that VASP's r²SCAN+rVV10 gave after the learned potential's quench.", "known_error": "It was 4% from the measured density (root mean square) in 45 oxide glasses and dense films.", "g_per_cm3": 2.29}, "thermal_conductivity": {"method": "Calculated by the harmonic theory of Allen and Feldman, in r²SCAN+rVV10 without spin, by our plane-wave PAW DFT code. That relaxed the cell's atoms again at its volume, to 0.003 eV/Å, and found its force constants by perturbation theory, at 500 eV and Γ. They were interpolated to 4×4×4 wavevectors, with the long-ranged forces of the Born charges. A mode's diffusivity sums its couplings to the others by the heat flux, and we gave that sum's delta function a Gaussian's standard deviation of 1.6 meV, which is four spacings of the lower half of the modes. The modes have Bose–Einstein statistics, and the structure is frozen at every temperature. Anharmonicity, the long free paths of sound waves, any electrons' heat and a film's interfaces are left out.", "known_error": "It usually reads low, and it failed its check on films. For about 55 bulk oxide glasses at room temperature, it gave a median 0.8 of the measured value, and 0.65 to 1.1 for eight in ten. About a quarter of those were measured as diffusivities, which we multiplied by our own heat capacities. For 19 oxide and nitride films the median was 0.8 too, but that range was 0.5 to 1.6, and it predicted the changes between one laboratory's films no better than assuming none. In–Zn and In–Ga–Zn oxides read 0.45 to 0.75, and no oxide of Hf or Zr could be checked. Other temperatures are nearly unchecked, and the cold values can be much lower still, as Si₃N₄'s was at 100 K.", "at_300_k_w_per_m_k": 0.938, "along_x_y_and_z_at_300_k_w_per_m_k": [0.835, 0.936, 1.04], "by_temperature_w_per_m_k": {"100 K": 0.47, "150 K": 0.651, "200 K": 0.777, "250 K": 0.869, "300 K": 0.938, "400 K": 1.03, "500 K": 1.1, "600 K": 1.14}}, "dielectric_response": {"method": "Perturbation theory in r²SCAN+rVV10 by our DFT code, on a shifted 2×2×2 mesh, with the ions' part from the harmonic modes at Γ. One soft mode can dominate that part in a cell.", "known_error": "These weren't themselves checked against measurements. In 356 oxide cells both constants were a median 2% above those of a method in VASP, whose static constant erred by about 25% against measured oxides. That one was 1.6 to 1.8 times too high for five of nine films with much La or Zr, and only 0.4 to 0.6 of the four highest measured constants, those of Nb₂O₅, SrTa₂O₆, LaLuO₃ and a bismuth borate.", "electronic_dielectric_constant": 2.2, "static_dielectric_constant": 4.26, "mean_born_charges_e": {"Al": 2.74, "O": -1.59, "P": 3.5, "Si": 3.25}}, "run_times": ["r²SCAN+rVV10 relaxation, perturbation theory with a field and Allen–Feldman sums in our DFT code (97 atoms): 394 s on 16 vCPUs (AMD EPYC)."]}